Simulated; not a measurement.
{"formula": "Zr3TiN4", "space_group": "Pm-3m", "property": "a calculation that gave no result", "of": {"calculation": "the vibrations' shifts with pressure"}, "method": {"name": "the vibrations' shifts with pressure, for the crystal as relaxed in r²SCAN", "program": "dft"}, "caution": "The crystal's structure or ground state is in some doubt; see the notes after the results.", "structure": {"cell": {"a": 4.517}, "sites": [["Zr", "3c", 0, 0.5, 0.5], ["Ti", "1a", 0, 0, 0], ["N", "1b", 0.5, 0.5, 0.5], ["N", "3d", 0.5, 0, 0]], "relaxed_in": "r²SCAN", "starting_structure": "an ordered model of a disordered alloy, made by putting other elements into a structure from the Materials Project or the Crystallography Open Database and relaxing it with the learned potential PET-OMat"}, "ground_state": {"method": "r²SCAN", "program": "dft", "energy_above_hull_meV_per_atom": 63, "magnetic_order": "antiferromagnetic", "kind_of_order_is_decided_in_this_method": false}, "notes_on_the_results": {"notes": ["No shifts with pressure are given, since the moments end in another state, even with no strain.", "The remaining notes are on the crystal's structure and ground state.", "The magnetic order is undecided, since the lowest states are too close to rank with confidence. Only some starts reach its moments, and DFT often gives such a metal moments that the real one lacks, so this one's may not be real."]}, "run_times": {"this_calculation": ["r²SCAN relaxation in a fixed cell, 7 runs (16 atoms, 448 k-points, spin-polarised, 1 step): 10 to 19 s each on 16 vCPUs (AMD EPYC), summing to 1.7 min."]}}